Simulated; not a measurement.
{"series": "Ions by the loss of H from MH(PH3), in the gas", "what_changes": "the central atom, M", "about": "These values are gathered from the members' own records, and the series may have further members that aren't given here. A pair of members is compared in the methods that have both. The methods disagree on it if two put it in opposite orders, each by more than any stated margin, and it's otherwise too close to tell if one is within that margin. Signs are counted likewise. A percentage is null where the mean size is within the margin. Agreement between methods doesn't show that they're right.", "quantities": [{"quantity": "the threshold at 0 K of dissociative attachment, with the electron on what is lost, in eV"}, {"quantity": "the threshold at 0 K of dissociative ionisation, in eV", "methods_and_checks": ["A threshold is the least energy that an electron has to bring for the parts at rest, with no barrier or resonance calculated, and a negative one means that the step gives out energy. Single points in PySCF, in a triple-zeta basis with diffuse functions (quadruple zeta for CCSD(T)), on ωB97X-D3(BJ) structures, with a shared spin–orbit shift and, unless the value is vertical, zero-point energy. A member may never have been made. Each ion has the lowest form that any start reached. Other isomers weren't searched for, and may lie lower. The check that follows covers only the members that are marked as within it. On 16 measured thresholds of dissociative ionisation (of halomethanes, three hydrides and three carbonyls), ωB97M-V is off by a mean of 0.25 eV (2.1%), which passes the limit of 3% that was set beforehand, as do its trends."], "agreement": {"margin": 0.05, "all methods": {"on_each_pair's_order": {"agree": 3, "disagree": 0}}, "PBE0-D3(BJ) against ωB97M-V": {"on_each_pair's_order": {"agree": 3, "disagree": 0}, "mean_difference": 0.167, "mean_absolute_difference_as_percent_of_the_mean_size": 2.3}, "r²SCAN-D4 against ωB97M-V": {"on_each_pair's_order": {"agree": 3, "disagree": 0}, "mean_difference": 0.367, "mean_absolute_difference_as_percent_of_the_mean_size": 4.1}, "B2GP-PLYP-D3(BJ) against ωB97M-V": {"on_each_pair's_order": {"agree": 3, "disagree": 0}, "mean_difference": -0.0133, "mean_absolute_difference_as_percent_of_the_mean_size": 1.0}, "CCSD(T) against ωB97M-V": {"on_each_pair's_order": {"agree": 3, "disagree": 0}, "mean_difference": 0.0367, "mean_absolute_difference_as_percent_of_the_mean_size": 1.1}}}, {"quantity": "the threshold at 0 K of dissociative attachment, with the electron on what remains, in eV"}]}